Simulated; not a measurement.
{"formula": "Re2O7", "space_group": "P2_12_12_1", "property": "relaxed structure and ground state", "method": {"name": "vdW-DF2", "program": "VASP 6.6.1", "in_general": "The crystal is relaxed with density functional theory in VASP, a plane-wave PAW code, using vdW-DF2, a nonlocal van der Waals functional, with spin. DFT starts from a learned potential's guess (PET-MAD or PET-OMat) where that lies near the starting structure, and from the starting structure too where the guess goes far. A few collinear magnetic orders are tried wherever a moment survives, and the relaxation keeps the starting symmetry unless such an order lowers it. All this is at 0 K, for perfectly ordered crystals, without zero-point energy, spin–orbit coupling or a Hubbard U. VASP gives the energies, forces and stresses, and our own optimiser moves the atoms and the cell, with the stress corrected for the finite cutoff."}, "values": {"volume_Å3_per_atom": 15.6, "density_g_per_cm3": 5.73, "formation_energy_eV_per_atom": -1.863, "band_gap_eV": 2.65, "least_direct_gap_eV": 2.65, "magnetic_order": "none"}, "structure": {"cell": {"a": 5.622, "b": 12.916, "c": 15.47}, "sites": [["Re", "4a", 0.0625, 0.2324, 0.1375], ["Re", "4a", 0.0677, 0.4749, 0.8687], ["Re", "4a", 0.1779, 0.025, 0.8591], ["Re", "4a", 0.1993, 0.7778, 0.1348], ["O", "4a", -0.0025, 0.2559, 0.2751], ["O", "4a", 0.0088, 0.5026, 0.7342], ["O", "4a", 0.0126, 0.2145, 0.0283], ["O", "4a", 0.0093, 0.4455, 0.9757], ["O", "4a", 0.0683, 0.7361, 0.0397], ["O", "4a", 0.0332, 0.9899, 0.9534], ["O", "4a", 0.0432, 0.2923, 0.6525], ["O", "4a", 0.0667, 0.0484, 0.348], ["O", "4a", 0.2177, 0.0867, 0.6286], ["O", "4a", 0.2318, 0.8408, 0.3607], ["O", "4a", 0.2319, 0.4238, 0.3762], ["O", "4a", 0.2438, 0.631, 0.3377], ["O", "4a", 0.246, 0.8744, 0.6626], ["O", "4a", 0.257, 0.3363, 0.1393]], "relaxed_in": "vdW-DF2", "starting_structure": "a measured one from the Crystallography Open Database", "before_relaxation": {"space_group": "P2_12_12_1", "cell": {"a": 5.448, "b": 12.508, "c": 15.196}, "sites": [["Re", "4a", 0.0629, 0.2326, 0.1363], ["Re", "4a", 0.0656, 0.4749, 0.8697], ["Re", "4a", 0.1745, 0.0262, 0.8573], ["Re", "4a", 0.192, 0.7803, 0.1365], ["O", "4a", 0.011, 0.2522, 0.2725], ["O", "4a", 0.013, 0.5006, 0.7349], ["O", "4a", 0.017, 0.2157, 0.0273], ["O", "4a", 0.019, 0.4482, 0.9747], ["O", "4a", 0.033, 0.7372, 0.0437], ["O", "4a", 0.037, 0.9853, 0.9504], ["O", "4a", 0.042, 0.2904, 0.65], ["O", "4a", 0.079, 0.052, 0.3421], ["O", "4a", 0.217, 0.0837, 0.6313], ["O", "4a", 0.231, 0.8386, 0.3622], ["O", "4a", 0.234, 0.4191, 0.3822], ["O", "4a", 0.238, 0.6261, 0.3375], ["O", "4a", 0.245, 0.8753, 0.6628], ["O", "4a", 0.25, 0.3394, 0.1359]]}}, "measured": ["Measured at an unlisted temperature: a = 5.448 Å, b = 12.508 Å and c = 15.196 Å (Krebs et al., Inorganic Chemistry 8, 436, 1969; COD 4343785). The relaxed volume is 8.5% larger. In the measured cell, the relaxed fractional coordinates put every atom within 0.21 Å of its measured place."], "notes_on_the_results": {"notes": ["Relaxed Re₂O₇: space group P2_12_12_1, 72 atoms in the primitive cell, 15.60 Å³ per atom, 5.73 g/cm³", "Neighbours: Re1 and Re2 have 6 O (3 at 1.73 to 1.80 and 3 at 2.14 to 2.24 Å) [ReO₆ octahedron, uneven bonds, angles 76 to 103°]. Re3 and Re4 have 4 O at 1.73 to 1.81 Å [ReO₄ tetrahedron]. O1, O2, O9, O10, O12 and O13 have 2 Re (1 at 1.79 to 1.81 and 1 at 2.14 to 2.24 Å) (147 to 153° apart). O3, O4, O5, O6, O7, O8, O11 and O14 have 1 Re at 1.73 Å. The shortest Re–Re distance is 3.81 Å.", "The strongest bonds, judged by their lengths, form layers, and the shortest contact between those is O–O at 3.01 Å.", "Formation energy: −1.863 eV per atom, from hcp Re (space group P6_3/mmc) and O₂ molecules.", "Magnetism: no moments survive from a start with parallel spins.", "Band gap (vdW-DF2): 2.65 eV, direct, at Γ."]}, "run_times": {"this_calculation": ["The learned potential PET-MAD, first guess at the structure, which DFT may not use (72 atoms): 17 s on 4 vCPUs (Intel Xeon).", "VASP, vdW-DF2 single point (72 atoms, 6 k-points, spin-polarised, light settings): 22 min on 32 vCPUs (Intel Xeon).", "The learned potential PET-OMat, finite-difference Hessian to precondition DFT's relaxation, 2 runs (72 atoms): 22 to 23 s each on 4 vCPUs (Intel Xeon).", "VASP, vdW-DF2 relaxation, 2 runs (72 atoms): 39 min (20 k-points, 3 steps) and 75 min (6 k-points, 7 steps) on 32 vCPUs (AMD EPYC).", "VASP, vdW-DF2 single point with band energies (72 atoms, 8 k-points, bands at 43 k-points): 38 min on 32 vCPUs (AMD EPYC).", "Together these used 93 vCPU-hours."]}}